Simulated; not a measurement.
{"formula": "BaAu2P4", "space_group": "Fddd", "property": "point defect", "of": {"defect": "C on P's site"}, "method": {"name": "r²SCAN supercell at one k-point, searched from several starting structures in PBEsol, corrected for its size, and set against HSE06's band edges", "program": "VASP 6.6.1, with our DFT code for the band edges and the permittivity, and pydefect 0.10.1 for the correction", "known_error": "Twenty-four acceptors' levels were 0.26 eV from measured ones on average, and mostly too deep; formation energies were 0.5 eV off for Schottky and Frenkel pairs, nearly all in halides, and a like calculation of neutral oxygen vacancies was 0.8 eV off."}, "notes": ["Charges from +1 to −1 were calculated, in a supercell of 56 atoms whose images lie 11.1 Å apart. There, at one mean-value k-point, away from Γ, VASP relaxed seven defect structures with PBEsol, and then, with r²SCAN, the best at each charge that the defect held. A relaxation stops, often at its first step in the second functional, once it is predicted to gain under 4 meV more in the first or 8 meV in the second, and that gain is counted. One that runs out of steps may have up to 50 meV left. The size correction (after Kumagai and Oba) uses a static permittivity of 14 to 24 by axis."], "caution": "The crystal's structure or ground state is in some doubt; see the notes after the results.", "values": {"host_band_gap_eV": 0.69, "stable_charges": [1, 0, -1], "transition_levels": [{"charges": "+1/0", "above_valence_band_eV": 0.17, "below_conduction_band_eV": 0.51}, {"charges": "0/-1", "above_valence_band_eV": 0.58, "below_conduction_band_eV": 0.11}], "formation_energy_with_fermi_level_at_valence_band_top_eV": {"+1": 1.91, "0": 2.08, "-1": 2.66}, "formation_energy_with_fermi_level_in_mid_gap_eV": 2.08, "growth_for_these_energies": {"favours_the_defect": "most", "chemical_potentials_from_elements_at_0_K_eV": {"C": 0.0, "P": -0.32}, "in_equilibrium_with": ["elemental Au", "elemental C", "solid BaAuP from the Materials Project"]}, "unpaired_electrons": {"+1": 0, "0": 1, "-1": 0}}, "structure": {"origin_choice": 2, "cell": {"a": 6.456, "b": 9.061, "c": 22.313}, "sites": [["Ba", "8a", 0.125, 0.125, 0.125], ["Au", "16g", 0.125, 0.125, 0.2892], ["P", "32h", 0.0638, 0.0116, 0.546]], "relaxed_in": "r²SCAN", "starting_structure": "a measured one from the Crystallography Open Database"}, "ground_state": {"method": "r²SCAN", "program": "our DFT code", "energy_above_hull_meV_per_atom": 0, "magnetic_order": "none"}, "notes_on_the_results": {"notes": ["Aligned by the mean electrostatic potential, HSE06's valence-band top lies 0.24 eV below r²SCAN's, and its conduction-band bottom 0.01 eV below r²SCAN's, whose gap is 0.46 eV with the supercell's settings. These values leave out spin–orbit coupling, which widens the ground state's gap by 0.05 eV. Unless it is said below, a deep level stays put while those edges move, so its depth changes by that edge's shift.", "At a charge of −1, it has 2 P at 1.78 Å and 1 Au at 2.07 Å, where P had 2 P at 2.21 Å and 1 Au at 2.36 Å, and lies 0.5 Å off the site. At a charge of 0, with one unpaired electron and 48% of the atoms' spin on one C, it has 2 P at 1.75 to 1.79 Å and 1 Au at 2.06 Å, where P had 2 P at 2.21 Å and 1 Au at 2.36 Å, and lies 0.8 Å off the site. At a charge of +1, it has 2 P at 1.70 to 1.79 Å and 1 Au at 2.07 Å, where P had 2 P at 2.21 Å and 1 Au at 2.36 Å, and lies 0.9 Å off the site.", "The level (+1/0) lies inside r²SCAN's own valence band, and would leave the gap if it moved with that edge to HSE06's. The level (0/−1) lies so near the conduction-band bottom that the charge −1 may not be stable. Only the nearest neighbours are listed, so longer bonds may be left out.", "The remaining notes are on the crystal's structure and ground state.", "In r²SCAN, a gap as narrow as this crystal's is often half the real one, or less."]}, "run_times": {"this_property": ["Our DFT code, r²SCAN single point (14 atoms, 32 k-points): 8 s on 4 vCPUs (AMD EPYC).", "Our DFT code, HSE06 single point with band energies (14 atoms, 63 k-points, bands at 5 k-points): 3.9 min on 16 vCPUs (AMD EPYC).", "Our DFT code, r²SCAN single point with band energies (14 atoms, 72 k-points, bands at 4 k-points): 14 s on 4 vCPUs (AMD EPYC).", "Our DFT code, r²SCAN DFPT Γ-point phonons, permittivity and Born charges with their ground state (14 atoms, 96 k-points, 280-point k-mesh for the density and further k-points of its own for the field's response): 2.0 min on 16 vCPUs (AMD EPYC).", "Our DFT code, r²SCAN DFPT Γ-point phonons with their ground state (14 atoms, 297 k-points): 1.8 min on 16 vCPUs (AMD EPYC).", "pydefect, finite-size charge corrections, 23 runs: 2 to 4 s each on 4 vCPUs (AMD EPYC), summing to 65 s.", "Its runs, timed or not, include those on the perfect crystal, and any on an element, but not those behind its hull of competing phases."]}}